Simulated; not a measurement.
{"formula": "LuPd", "space_group": "Pm-3m", "property": "relaxed structure and ground state", "method": {"name": "PBE", "program": "dft", "in_general": "The crystal is relaxed with density functional theory in a plane-wave PAW code, using PBE, a GGA functional, with spin. DFT starts from a learned potential's guess (PET-MAD or PET-OMat) where that lies near the starting structure, and from the starting structure too where the guess goes far. A few collinear magnetic orders are tried wherever a moment survives, and the relaxation keeps the starting symmetry unless such an order lowers it. All this is at 0 K, for perfectly ordered crystals, without zero-point energy, spin–orbit coupling, a Hubbard U or long-range dispersion forces."}, "structure": {"cell": {"a": 3.446}, "sites": [["Lu", "1a", 0, 0, 0], ["Pd", "1b", 0.5, 0.5, 0.5]], "relaxed_in": "PBE", "starting_structure": "a measured one from the Crystallography Open Database", "before_relaxation": {"space_group": "Pm-3m", "cell": {"a": 3.422}, "sites": [["Lu", "1a", 0, 0, 0], ["Pd", "1b", 0.5, 0.5, 0.5]]}}, "values": {"volume_Å3_per_atom": 20.46, "density_g_per_cm3": 11.42, "formation_energy_eV_per_atom": -0.91, "band_gap_eV": 0.0, "magnetic_order": "none"}, "measured": ["Measured at an unlisted temperature: a = 3.422 Å (Walter and Wohlleben, Physical Review B 35, 3576, 1987; COD 1523057). The relaxed volume is 2.1% larger."], "notes_on_the_results": {"notes": ["Relaxed LuPd: space group Pm-3m, 2 atoms in the primitive cell, 20.46 Å³ per atom, 11.42 g/cm³", "Neighbours: Lu has 8 Pd at 2.98 Å and 6 Lu at 3.45 Å. Pd has 8 Lu at 2.98 Å and 6 Pd at 3.45 Å.", "Formation energy: −0.910 eV per atom, from hcp Lu (space group P6_3/mmc) and fcc Pd (space group Fm-3m).", "Magnetism: no moments. No lower state came from starting with parallel spins.", "Band gap (PBE): none, so it is a metal. The density of states at the Fermi level, averaged over about 0.1 eV, is 0.56 per eV per atom."]}, "run_times": {"this_calculation": ["PBE single point, 4 runs (2 atoms): from 2 s (1,372 k-points, light settings) to 3 s (1,372 k-points, spin-polarised, light settings) on 4 vCPUs (AMD EPYC), summing to 11 s.", "PBE relaxation, 2 runs (2 atoms, 5 steps): 4 s (2,916 k-points) and 5 s (5,324 k-points) on 4 vCPUs (AMD EPYC).", "PBE single point with band energies (2 atoms, 1,024 k-points, bands at 190 k-points): 3 s on 4 vCPUs (AMD EPYC).", "Together these used 92 vCPU-seconds."]}}